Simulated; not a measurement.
{"formula": "Pd6Pt3Al", "space_group": "P2_1/m", "property": "Bader charges", "method": {"name": "r²SCAN, with Bader's analysis of the density", "program": "our DFT code", "known_error": "In our tests on over 100 crystals, our DFT code's and VASP's mean charges of an element differed by 0.01 e in the median, and by about 0.3 e at most, in perchlorates, where our DFT code's match a calculation with all the electrons."}, "notes": ["Sites are numbered by element in the order of the structure's list, and are given only where an element's atoms differ by 0.05 e or more.", "A Bader charge is not an oxidation state: in a salt it's usually smaller, and in an alloy it also counts how the atoms share the space.", "Our own script averages the atoms' charges, and gives any maximum of the density on a bond between two like atoms of a non-metal or metalloid to those atoms.", "Electrons between the atoms, as in an electride, count as an atom's unless the density has a maximum there.", "The values leave out spin–orbit coupling."], "structure": {"cell": {"a": 8.604, "b": 3.931, "c": 8.768, "beta": 92.03}, "sites": [["Pd", "2e", 0.0462, 0.25, 0.3929], ["Pd", "2e", 0.1543, 0.25, 0.6923], ["Pd", "2e", 0.2263, 0.25, 0.9939], ["Pd", "2e", 0.4495, 0.25, 0.5985], ["Pd", "2e", 0.6548, 0.25, 0.199], ["Pd", "2e", 0.8725, 0.25, 0.8213], ["Pt", "2e", 0.3457, 0.25, 0.2924], ["Pt", "2e", 0.5518, 0.25, 0.9007], ["Pt", "2e", 0.7502, 0.25, 0.5118], ["Al", "2e", 0.9397, 0.25, 0.1164]], "relaxed_in": "r²SCAN", "starting_structure": "a calculated one from the Alexandria database"}, "values": {"mean_charges_e": {"Pd": -0.25, "Pt": -0.17, "Al": 1.99}, "charges_of_unlike_sites_e": {"Pd1": -0.16, "Pd2": -0.21, "Pd3": -0.49, "Pd4": 0.11, "Pd5": -0.13, "Pd6": -0.59}, "mean_basin_volumes_Å3": {"Pd": 15.4, "Pt": 16.7, "Al": 5.7}}, "ground_state": {"method": "r²SCAN", "program": "our DFT code", "energy_above_hull_meV_per_atom": 21, "magnetic_order": "none"}, "run_times": {"this_property": ["Our DFT code, r²SCAN single point with Bader charges (20 atoms, 288 k-points): 65 s on 16 vCPUs (Intel Xeon)."]}}